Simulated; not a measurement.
{"formula": "Ca2Zn3GaAl4", "space_group": "P-4m2", "property": "relaxed structure and formation energy", "method": {"name": "r²SCAN", "program": "dft", "known_error": "On alloys and other crystals with few anions or none in our tests, it missed measured formation enthalpies by 0.05 eV per atom and volumes by 1.5% on average. Its competing phases and elements may have used any of our builds. Put on one zero, their energies agreed within 0.13 meV per atom in nine of ten, but about one magnetic run in fifty ended in another state."}, "notes": ["A learned potential took the relaxation's first steps, and DFT finished it. No distortion of lower symmetry was looked for, except any that an order of spins or orbitals brings, so the crystal may be unstable against one.", "The hull is built from a list of measured and predicted phases of these elements, in the same method. Most of those were relaxed by a learned potential and then loosely by DFT, which in a few left the potential's cell as it was.", "The states at the Fermi level are averaged over about 0.1 eV.", "A label such as Zn1 counts that element's sites, in the structure's order.", "The formation energy is relative to fcc Ca, hcp Zn, α-Ga and fcc Al.", "Our list of phases has no other structure of this formula, so none was compared."], "structure": {"cell": {"a": 4.153, "c": 11.208}, "sites": [["Ca", "2g", 0, 0.5, 0.2522], ["Zn", "1a", 0, 0, 0], ["Zn", "2g", 0, 0.5, 0.6391], ["Ga", "1b", 0.5, 0.5, 0], ["Al", "1c", 0.5, 0.5, 0.5], ["Al", "1d", 0, 0, 0.5], ["Al", "2g", 0, 0.5, 0.8611]], "relaxed_in": "r²SCAN", "before_relaxation": {"source": "a calculated one from the Alexandria database", "space_group": "P-4m2", "cell": {"a": 4.137, "c": 11.519}, "sites": [["Ca", "2g", 0, 0.5, 0.2531], ["Zn", "1a", 0, 0, 0], ["Zn", "2g", 0, 0.5, 0.6408], ["Ga", "1b", 0.5, 0.5, 0], ["Al", "1c", 0.5, 0.5, 0.5], ["Al", "1d", 0, 0, 0.5], ["Al", "2g", 0, 0.5, 0.8596]]}}, "values": {"formation_energy_eV_per_atom": -0.326, "energy_above_hull_meV_per_atom": 49, "cohesive_energy_eV_per_atom": 2.9, "band_gap_eV": 0.0, "states_at_fermi_level_per_eV_per_atom": 0.31, "unenhanced_sommerfeld_coefficient_mJ_per_K2_per_mol_of_atoms": 0.74, "density_g_per_cm3": 3.9, "volume_Å3_per_atom": 19.33, "magnetic_order": "none", "dimensions_of_bonding": 3, "is_polar": false, "nearest_neighbours_Å": {"Zn–Al": 2.49, "Ga–Al": 2.6, "Ca–Zn": 3.18}, "neighbours": {"Ca": "6 Zn (4 at 3.18 and 2 at 3.51 Å), 8 Al (4 at 3.20 and 4 at 3.47 Å) and 2 Ga at 3.51 Å", "Zn1": "4 Al at 2.60 Å, 4 Ga at 2.94 Å and 4 Ca at 3.51 Å [distorted cuboctahedron]", "Zn2": "5 Al (1 at 2.49 and 4 at 2.60 Å) and 4 Ca at 3.18 Å", "Ga": "4 Al at 2.60 Å, 4 Zn at 2.94 Å and 4 Ca at 3.51 Å [distorted cuboctahedron]", "Al1 and Al2": "4 Zn at 2.60 Å, 4 Al at 2.94 Å and 4 Ca at 3.47 Å [distorted cuboctahedron]", "Al3": "3 Zn (1 at 2.49 and 2 at 2.60 Å), 2 Ga at 2.60 Å and 4 Ca at 3.20 Å"}, "lowest_mixture_of_other_formulas": [{"formula": "CaZn2Al2", "space_group": "I4/mmm", "share_of_atoms": 0.5, "formation_energy_eV_per_atom": -0.338, "structure_is_from": "the Materials Project"}, {"formula": "CaZnGaAl2", "space_group": "I4mm", "share_of_atoms": 0.5, "formation_energy_eV_per_atom": -0.411, "structure_is_from": "OQMD"}], "energy_above_that_mixture_meV_per_atom": 49}, "notes_on_the_results": {"notes": ["No lower state came from starting with parallel spins."]}, "run_times": {"relaxation_and_ground_state": ["The learned potential PET-MAD, first guess at the structure, which DFT may not use (10 atoms): 16 s on 4 vCPUs (Intel Xeon).", "r²SCAN single point, 5 runs (10 atoms): from 9 s (50 k-points, spin-polarised) to 38 s (196 k-points, spin-polarised, light settings) on 4 vCPUs, summing to 1.7 min.", "r²SCAN relaxation (10 atoms, 196 k-points, 5 steps): 42 s on 4 vCPUs (Intel Xeon).", "r²SCAN single point with band energies (10 atoms, 256 k-points, bands at 121 k-points): 15 s on 16 vCPUs (Intel Xeon).", "Together these used 15 vCPU-minutes."]}}